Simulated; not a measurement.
{"formula": "Ag3Au4In2", "space_group": "C2/m", "property": "electric field gradients and quadrupole couplings", "method": {"name": "r²SCAN", "program": "dft", "known_error": "These runs use's own PAW data, which differ from the ground state's."}, "notes": ["The gradients are for atoms at rest. Vzz is the tensor's principal value of largest size. A coupling is the size of eQVzz/h, for the isotope's tabulated quadrupole moment Q (Stone, IAEA, INDC(NDS)-0833, 2021). A site's number counts its element's sites in the structure's order.", "Spin–orbit coupling is left out, which can move the gradients at and beside Au and In. In our tests it moved some heavy elements' by next to nothing, and Bi's in Bi₂Se₃ by over half."], "caution": "Some of these results are doubtful; see the notes after them.", "values": {"sites": {"Ag1": {"Vzz_1e21_V_per_m2": -2.9, "asymmetry": 0.2}, "Ag2": {"Vzz_1e21_V_per_m2": 1.42, "asymmetry": 0.3}, "Au1": {"Vzz_1e21_V_per_m2": -4.82, "asymmetry": 0.7, "Vzz_axis": "at 24° to its shortest bond (to Au)", "isotope": "197Au", "quadrupole_coupling_size_MHz": 63.7, "highest_NQR_line_MHz": 34.4}, "Au2": {"Vzz_1e21_V_per_m2": 5.36, "asymmetry": 0.08, "Vzz_axis": "at 47° to its shortest bond (to Ag)", "isotope": "197Au", "quadrupole_coupling_size_MHz": 70.9, "highest_NQR_line_MHz": 35.5}, "In": {"Vzz_1e21_V_per_m2": 0.52, "asymmetry": 0.97, "isotope": "115In", "quadrupole_coupling_size_MHz": 9.72, "highest_NQR_line_MHz": 1.49}}}, "structure": {"cell": {"a": 9.101, "b": 4.245, "c": 8.818, "beta": 105.33}, "sites": [["Ag", "2a", 0, 0, 0], ["Ag", "4i", 0.335, 0, 0.446], ["Au", "4i", 0.003, 0, 0.3356], ["Au", "4i", 0.3346, 0, 0.1105], ["In", "4i", 0.3306, 0, 0.7771]], "relaxed_in": "r²SCAN", "starting_structure": "a calculated one from the Alexandria database"}, "ground_state": {"method": "r²SCAN", "program": "dft", "energy_above_hull_meV_per_atom": 30, "magnetic_order": "none"}, "notes_on_the_results": {"notes": ["By Löwdin's projections in the DFT code, Au1's d orbitals hold 9.74 electrons, and dxy + dx²−y² − (dxz + dyz)/2 − dz² is −0.02, with z along the axis of Vzz; Au2's d orbitals hold 9.73 electrons, and dxy + dx²−y² − (dxz + dyz)/2 − dz² is +0.01, with z along the axis of Vzz. These counts move charge from anions to cations, so they compare only between sites with like neighbours, and to about 0.03 electron. A positive imbalance makes Vzz more positive, but uneven p orbitals, which aren't counted, often outweigh it.", "The gradient at Au1 and Au2 is less sure than the known error says. Those of linear gold(I) were 11 to 38% too small, and those of square-planar gold(III) up to 1.9 mm/s off, most of all where the measured one is near zero.", "At Ag1, Ag2 and In, a coarser mesh of k-points may change the gradient by up to a quarter, or by 0.04 × 10²¹ V/m² where it is small.", "Where the asymmetry is near 1, Vzz's sign and axis say little."]}, "run_times": {"this_property": ["r²SCAN single point with electric field gradients (9 atoms, 2,400 k-points): 34 s on 16 vCPUs (Intel Xeon).", "r²SCAN single point with electric field gradients on a coarser k-mesh as a check (9 atoms, 1,296 k-points): 27 s on 16 vCPUs (Intel Xeon).", "r²SCAN single point (9 atoms, 576 k-points): 17 s on 16 vCPUs (AMD EPYC).", "Together these used 21 vCPU-minutes."]}}